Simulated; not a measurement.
{"material": "amorphous SiO₂/largely crystalline HfO₂ with an oxide layer of 50% Mo and 50% Ta", "family": "dipole layers between amorphous silica and largely crystalline hafnia", "design": {"dopant": "Mo", "codopant": "Ta", "share": 50}, "added_cations_1e14_per_cm2": {"Mo": 3.63, "Ta": 3.63}, "method": "Learned potentials made this structure. NEP89 quenched the two films, and PET-MAD relaxed them, and then, with every mass set to 25 u, melted the middle of the stack at 5000 K, held it at 3200 K for 4.5 ps, cooled it to 1400 K in 9 ps and then to 100 K, and relaxed it. r²SCAN at 500 eV (PAW, Γ point, dipole correction) then relaxed it for up to 12 steps, towards 0.12 eV/Å. Atoms tagged 0 stayed where the potentials put them, and those tagged 2 moved as one body. The undoped stacks' and crystalline oxides' values were calculated beforehand in the DFT code, with the same PAW files. A threshold shift is the vacuum step of a blank, which is the same stack with a layer of HfO₂, less this stack's.", "check_against_measurements": "This method missed its check: for six elements, differences between mean shifts were 0.32 V off, where 0.25 was allowed and predicting no change gives 0.44. That supports a large change's direction, and not its size. The other quantities are unchecked. No measured shift was compared for Mo.", "limits": "There is no silicon channel, gate metal or fixed charge, and the layer was put at the interface by hand. The potentials have no explicit long-range electrostatics. PET-MAD's energies favour large dipoles more than r²SCAN's do, so it probably exaggerates differences between layers. The slab's free faces can set its gap. The melt's height is fixed by an assumed volume for each oxide, which the added thickness mostly repeats.", "note": "This is one small glass. Its step scatters from glass to glass by 0.6 to 1.2 V, depending on the layer, so only the mean of many is a prediction. A state's shares are as the DFT code divides it among the atoms, and another division would give other shares.", "zero_of_the_shifts": "The blank only adds HfO₂ to HfO₂, which should shift nothing, yet its vacuum step lies 0.26 ± 0.05 V from that of the stack with no layer, for an unknown cause. So the zero of these shifts is unsure by about that much, and those from the blank were mostly more negative than the measured ones.", "threshold_shift_of_all_cells_V": {"mean": -0.344, "standard_error": 0.074, "cells": 125, "mean_from_the_stack_with_no_layer": -0.078}, "r2SCAN": {"vacuum_step_hafnia_less_silica_eV": 1.0, "slab_gap_eV": 2.23, "highest_filled_state_shares": {"O": 0.95, "Si": 0.0, "Hf": 0.05, "Ta": 0.0, "Mo": 0.0}, "lowest_empty_state_shares": {"O": 0.57, "Si": 0.43, "Hf": 0.0, "Ta": 0.0, "Mo": 0.0}, "threshold_shift_V": -2.622, "largest_force_left_eV_per_angstrom": 0.11, "dopants": {"Mo": {"effective_coordination_number": 4.12, "oxygen_bond_angstrom": 1.807, "share_of_its_oxygens_on_Si": 0.06, "share_of_its_oxygens_on_Hf": 0.61}, "Ta": {"effective_coordination_number": 4.92, "oxygen_bond_angstrom": 1.936, "share_of_its_oxygens_on_Si": 0.15, "share_of_its_oxygens_on_Hf": 0.65}}, "Si_O_Si_bridges": 45, "oxygens_on_one_Si": 5, "O_O_bonds": 0}, "structure_from_the_learned_potentials": {"cell_angstrom": [10.5, 10.5, 30.0], "elements": "O Si O Si O O O Si Si Si Si O O O O O O O Si O O O O O O O O Si Si O O O Si Si Si Si O O O O O Si O Si Si O O Si O O O Si Si Si O O Si O O O O O O O O O O Si Si O O Si O O O O Hf O Hf O Hf O O O O O O O Hf O O O O Hf O Hf Hf Hf Hf Hf O O O O O O O O Hf Hf O O O O O O O O Hf Hf O O Hf O Hf O O Hf O Hf O Hf O O Hf O Hf O Hf Hf O Hf O O O O O O O O O Ta Mo O O Mo O O O Ta Mo O O O Ta O O O O O O O Mo Ta", "tags": "111000110111011110001100110111010010110011110001111000000001000001000001122112111111121221121221221122221211112111222112122222222112112122121122111111111111111111111111111111", "positions_angstrom": [[8.635, 4.349, 12.013], [3.09, 2.811, 11.822], [7.599, 1.82, 12.032], [8.991, 2.382, 6.282], [5.299, 9.043, 7.181], [9.316, 6.219, 5.196], [7.682, 0.757, 15.955], [8.629, 0.726, 11.49], [4.609, 7.704, 7.764], [2.04, 5.271, 11.081], [7.351, 3.414, 12.435], [1.757, 0.286, 10.48], [9.418, 9.768, 7.544], [10.08, 0.932, 12.088], [7.03, 5.386, 9.566], [2.656, 6.727, 10.783], [4.458, 4.984, 9.452], [3.86, 3.095, 8.069], [1.38, 1.75, 6.641], [6.755, 5.609, 5.188], [3.152, 4.425, 11.923], [4.528, 7.902, 9.348], [10.026, 8.776, 5.195], [5.055, 3.831, 5.93], [6.097, 3.897, 11.48], [7.124, 3.417, 14.033], [8.08, 2.36, 7.636], [4.13, 7.426, 10.853], [9.551, 5.506, 11.348], [8.951, 6.996, 11.65], [10.437, 7.407, 7.394], [4.102, 7.761, 15.911], [5.292, 5.45, 5.862], [2.692, 6.386, 6.213], [2.747, 1.055, 9.417], [8.342, 5.941, 8.822], [5.349, 6.449, 11.295], [9.588, 5.436, 9.704], [0.071, 2.704, 6.554], [8.96, 0.892, 5.578], [1.916, 4.447, 9.656], [1.181, 0.902, 11.905], [0.597, 5.368, 11.791], [9.494, 8.515, 11.439], [9.948, 10.167, 6.045], [8.339, 5.241, 7.381], [8.464, 3.611, 5.363], [7.944, 1.098, 8.577], [8.799, 1.092, 9.858], [0.034, 8.876, 12.578], [1.501, 2.488, 11.896], [4.161, 2.634, 6.547], [5.199, 0.071, 7.696], [8.218, 5.172, 5.762], [0.951, 0.298, 6.043], [2.693, 2.35, 5.876], [10.4, 7.28, 5.763], [2.547, 5.174, 7.306], [3.906, 0.121, 8.674], [10.132, 8.69, 9.889], [8.208, 7.57, 8.663], [5.4, 6.366, 7.229], [3.919, 6.022, 5.179], [6.625, 0.3, 8.404], [1.715, 1.569, 8.204], [3.532, 2.138, 10.378], [4.995, 1.237, 6.57], [9.597, 8.398, 8.393], [3.162, 4.442, 8.634], [3.12, 7.67, 7.107], [1.366, 6.71, 5.361], [5.729, 5.13, 10.471], [8.077, 2.652, 20.842], [1.831, 9.696, 24.817], [1.832, 6.199, 24.821], [0.479, 7.906, 19.469], [4.055, 4.468, 20.717], [1.829, 2.696, 24.817], [0.704, 9.254, 14.45], [1.111, 9.478, 17.61], [3.899, 0.873, 20.704], [0.174, 6.11, 21.155], [5.384, 6.156, 21.173], [5.525, 4.487, 19.336], [5.306, 1.022, 19.225], [4.236, 4.449, 22.808], [2.843, 6.366, 20.918], [9.486, 4.454, 22.806], [2.982, 7.947, 24.393], [8.545, 7.228, 18.85], [10.474, 9.801, 21.196], [9.489, 7.946, 22.808], [10.199, 8.069, 15.549], [2.978, 0.947, 24.39], [6.757, 0.949, 23.004], [9.399, 7.972, 20.687], [0.396, 9.697, 23.288], [5.647, 6.198, 23.292], [4.111, 8.024, 20.699], [6.576, 9.916, 19.258], [9.482, 0.953, 22.805], [1.511, 4.449, 23.003], [9.522, 9.701, 24.756], [9.52, 2.701, 24.757], [8.084, 6.094, 21.031], [9.524, 6.198, 24.763], [0.744, 3.536, 17.246], [7.829, 1.054, 18.85], [1.39, 2.822, 19.401], [9.165, 4.405, 20.795], [6.761, 4.45, 23.002], [9.368, 5.694, 16.645], [0.148, 2.658, 21.071], [5.193, 1.598, 15.132], [4.232, 0.948, 22.807], [7.083, 6.198, 24.82], [4.273, 9.699, 24.765], [2.495, 1.25, 18.744], [6.556, 2.7, 19.378], [8.228, 0.949, 24.389], [5.448, 9.804, 21.134], [4.273, 6.196, 24.761], [8.232, 7.948, 24.392], [1.516, 7.948, 23.001], [2.978, 4.446, 24.391], [7.08, 2.7, 24.818], [6.763, 7.947, 23.003], [5.643, 2.7, 23.291], [7.082, 9.697, 24.818], [9.305, 0.892, 20.565], [2.773, 1.565, 16.076], [5.644, 9.697, 23.292], [8.113, 9.613, 20.526], [3.858, 9.736, 17.738], [0.393, 2.699, 23.288], [5.968, 6.35, 17.45], [8.23, 4.449, 24.391], [1.507, 0.948, 23.001], [10.09, 7.708, 17.488], [0.395, 6.199, 23.292], [5.36, 2.733, 21.147], [6.783, 6.132, 19.469], [4.238, 7.954, 22.81], [4.27, 2.698, 24.76], [0.034, 4.6, 19.281], [6.244, 2.953, 17.299], [10.406, 0.382, 15.652], [3.564, 7.346, 18.715], [4.03, 8.568, 11.969], [6.16, 9.099, 17.361], [2.155, 7.727, 13.885], [6.766, 2.355, 15.67], [9.636, 4.204, 17.47], [9.011, 9.517, 17.703], [1.891, 0.293, 13.23], [2.435, 0.057, 17.291], [5.845, 7.963, 19.503], [4.82, 6.711, 13.77], [8.112, 4.333, 18.865], [1.472, 6.192, 19.512], [3.885, 8.101, 13.858], [2.567, 4.518, 19.234], [1.164, 6.411, 17.679], [4.656, 9.803, 14.14], [9.275, 0.701, 17.082], [3.824, 2.105, 13.049], [10.275, 1.48, 18.725], [8.266, 9.648, 11.509], [8.776, 2.88, 16.584], [2.964, 9.64, 20.636], [2.836, 2.645, 20.852], [2.473, 9.796, 15.408], [4.916, 7.769, 17.457], [3.538, 0.833, 14.489]]}, "structure_after_r2SCAN": {"cell_angstrom": [10.5, 10.5, 30.0], "elements": "O Si O Si O O O Si Si Si Si O O O O O O O Si O O O O O O O O Si Si O O O Si Si Si Si O O O O O Si O Si Si O O Si O O O Si Si Si O O Si O O O O O O O O O O Si Si O O Si O O O O Hf O Hf O Hf O O O O O O O Hf O O O O Hf O Hf Hf Hf Hf Hf O O O O O O O O Hf Hf O O O O O O O O Hf Hf O O Hf O Hf O O Hf O Hf O Hf O O Hf O Hf O Hf Hf O Hf O O O O O O O O O Ta Mo O O Mo O O O Ta Mo O O O Ta O O O O O O O Mo Ta", "tags": "111000110111011110001100110111010010110011110001111000000001000001000001122112111111121221121221221122221211112111222112122222222112112122121122111111111111111111111111111111", "positions_angstrom": [[8.681, 4.337, 11.932], [3.178, 2.785, 11.821], [7.651, 1.819, 11.953], [8.991, 2.382, 6.282], [5.299, 9.043, 7.181], [9.316, 6.219, 5.196], [7.99, 0.604, 15.837], [8.707, 0.717, 11.481], [4.609, 7.704, 7.764], [2.086, 5.248, 11.085], [7.415, 3.406, 12.395], [1.767, 0.29, 10.468], [9.418, 9.768, 7.544], [10.149, 0.95, 12.088], [7.043, 5.344, 9.537], [2.696, 6.693, 10.752], [4.477, 4.961, 9.437], [3.86, 3.095, 8.069], [1.38, 1.75, 6.641], [6.755, 5.609, 5.188], [3.209, 4.402, 11.908], [4.519, 7.917, 9.333], [10.026, 8.776, 5.195], [5.055, 3.831, 5.93], [6.132, 3.904, 11.483], [7.29, 3.387, 13.992], [8.08, 2.36, 7.636], [4.146, 7.442, 10.851], [9.602, 5.514, 11.328], [9.019, 7.002, 11.651], [10.437, 7.407, 7.394], [4.488, 7.621, 15.796], [5.292, 5.45, 5.862], [2.692, 6.386, 6.213], [2.752, 1.055, 9.416], [8.342, 5.941, 8.822], [5.397, 6.472, 11.22], [9.616, 5.47, 9.679], [0.071, 2.704, 6.554], [8.96, 0.892, 5.578], [1.927, 4.422, 9.659], [1.258, 0.876, 11.931], [0.639, 5.352, 11.779], [9.58, 8.514, 11.441], [9.948, 10.167, 6.045], [8.339, 5.241, 7.381], [8.464, 3.611, 5.363], [7.94, 1.105, 8.593], [8.849, 1.051, 9.83], [0.171, 8.881, 12.52], [1.598, 2.458, 11.95], [4.161, 2.634, 6.547], [5.199, 0.071, 7.696], [8.218, 5.172, 5.762], [0.951, 0.298, 6.043], [2.693, 2.35, 5.876], [10.4, 7.28, 5.763], [2.547, 5.174, 7.306], [3.906, 0.121, 8.674], [10.17, 8.675, 9.867], [8.208, 7.57, 8.663], [5.4, 6.366, 7.229], [3.919, 6.022, 5.179], [6.625, 0.3, 8.404], [1.715, 1.569, 8.204], [3.552, 2.145, 10.34], [4.995, 1.237, 6.57], [9.597, 8.398, 8.393], [3.162, 4.442, 8.634], [3.12, 7.67, 7.107], [1.366, 6.71, 5.361], [5.746, 5.12, 10.46], [8.419, 2.485, 20.724], [2.177, 9.538, 24.696], [2.178, 6.04, 24.7], [0.821, 7.742, 19.364], [4.399, 4.305, 20.593], [2.175, 2.538, 24.696], [0.959, 9.128, 14.387], [1.548, 9.162, 17.425], [4.251, 0.691, 20.602], [0.518, 5.933, 21.029], [5.728, 6.002, 21.042], [5.866, 4.329, 19.212], [5.642, 0.867, 19.117], [4.582, 4.29, 22.687], [3.188, 6.22, 20.755], [9.831, 4.296, 22.686], [3.327, 7.789, 24.272], [8.889, 7.078, 18.73], [10.823, 9.652, 21.064], [9.835, 7.788, 22.687], [10.407, 7.942, 15.434], [3.324, 0.789, 24.269], [7.102, 0.791, 22.883], [9.744, 7.824, 20.568], [0.741, 9.538, 23.167], [5.992, 6.04, 23.171], [4.475, 7.858, 20.576], [6.925, 9.77, 19.143], [9.828, 0.795, 22.684], [1.857, 4.29, 22.882], [9.868, 9.542, 24.635], [9.866, 2.543, 24.636], [8.431, 5.921, 20.904], [9.87, 6.04, 24.642], [1.061, 3.379, 17.106], [8.156, 0.908, 18.704], [1.738, 2.65, 19.271], [9.516, 4.233, 20.682], [7.106, 4.292, 22.881], [9.711, 5.529, 16.523], [0.505, 2.505, 20.95], [5.485, 1.463, 14.986], [4.578, 0.79, 22.686], [7.429, 6.04, 24.7], [4.619, 9.541, 24.644], [2.772, 1.021, 18.609], [6.89, 2.54, 19.278], [8.573, 0.791, 24.268], [5.798, 9.639, 21.013], [4.619, 6.038, 24.64], [8.578, 7.789, 24.271], [1.862, 7.79, 22.88], [3.324, 4.288, 24.27], [7.425, 2.542, 24.698], [7.109, 7.789, 22.882], [5.988, 2.541, 23.17], [7.428, 9.539, 24.697], [9.66, 0.729, 20.465], [3.06, 1.353, 15.948], [5.99, 9.539, 23.171], [8.462, 9.466, 20.398], [4.264, 9.616, 17.546], [0.739, 2.54, 23.167], [6.378, 6.202, 17.316], [8.576, 4.291, 24.27], [1.853, 0.789, 22.88], [10.427, 7.535, 17.368], [0.741, 6.041, 23.171], [5.706, 2.583, 21.03], [7.135, 5.971, 19.349], [4.584, 7.796, 22.689], [4.615, 2.54, 24.639], [0.372, 4.421, 19.15], [6.521, 2.777, 17.197], [10.77, 0.257, 15.614], [3.99, 7.214, 18.555], [4.034, 8.579, 11.944], [6.585, 8.952, 17.253], [2.307, 7.555, 13.813], [7.058, 2.207, 15.582], [9.955, 4.037, 17.343], [9.427, 9.389, 17.645], [2.044, 0.237, 13.183], [2.781, -0.143, 17.163], [6.22, 7.812, 19.377], [4.916, 6.619, 13.598], [8.459, 4.168, 18.737], [1.785, 6.007, 19.402], [4.027, 8.012, 13.874], [2.904, 4.344, 19.119], [1.517, 6.254, 17.566], [4.943, 9.694, 13.969], [9.572, 0.572, 17.001], [4.027, 2.058, 12.948], [10.595, 1.351, 18.613], [8.354, 9.64, 11.516], [9.067, 2.748, 16.427], [3.322, 9.464, 20.479], [3.191, 2.462, 20.698], [2.836, 9.577, 15.22], [5.338, 7.626, 17.342], [3.837, 0.707, 14.338]]}, "run_times": ["melt and quench of 2 cells with the learned potential PET-MAD, 64 runs (174 atoms): 3,138 to 5,772 s each on 4 vCPUs (AMD EPYC, Intel Xeon).", "r²SCAN relaxation, 128 runs (174 atoms): 139 to 947 s each on 16 vCPUs (AMD EPYC, Intel Xeon).", "HSE06 single point, 4 runs (174 atoms): 534 to 1,585 s each on 16 vCPUs (AMD EPYC, Intel Xeon)."]}